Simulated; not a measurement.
{"molecule": "ScMe", "what": "How methylscandium ionises, takes up an electron and breaks into ions, in the gas", "formula": "CH3Sc", "ligands": {"Me": "methyl"}, "about": "Each species is calculated as one molecule in vacuum, in its lowest form found. Molecules are chosen to fill series, and some have never been made.", "series": ["The ions of MMe, in the gas", "The ions of ScX, in the gas", "The ions of ScMeₙ, in the gas", "Ions by the loss of Me from MMe, in the gas", "Ions by the loss of X from ScX, in the gas", "Ions by the loss of Me from ScMeₙ, in the gas"], "method": {"program": "PySCF 2.15.1, with density fitting. Our own code converges most of its orbitals, by direct minimisation, moves the atoms, and does some of its sums in a faster order.", "structures": "Relaxed in ωB97X-D3(BJ) and def2-TZVP (def2-SVP on C and H past 12 atoms), with core potentials beyond Kr, and with diffuse s and p functions for an anion. Differences of its forces gave the harmonic vibrations. Hirshfeld's charges and spins rest on spherical, spin-restricted Hartree–Fock atoms in their ground configurations, with fractional fillings.", "search": "A neutral's shapes, conformers and spins were searched with the learned potential OrbMol-v2, and then with DFT. Each ion was relaxed in its likely spins, first in def2-SVP, from the neutral's structure, from forms that the potential proposed and, with up to 8 atoms, from stretched and bent ones. It's the lowest form that any start reached, even if its bonds changed. Other isomers weren't searched for, and may lie lower.", "energies": "Differences of single points on those structures, with all electrons and scalar relativity (X2C), in x2c-TZVPPall with diffuse s, p and d functions (on H, x2c-TZVPall with a diffuse s). Each electronic state is the lowest found in ωB97X-D3(BJ), and the other methods start from it. Open shells are unrestricted, and so is a singlet where that was found to lower it. The main method is ωB97M-V, whose VV10 term is added after convergence, and B2GP-PLYP is a double hybrid. Each species has the spin that is lowest in ωB97M-V, unless all three other functionals put another lower. PBE0, and r²SCAN more so, tend to spread a hole or an extra electron too widely, which makes such ions too stable. An anion counts only if it holds its electron, in ωB97M-V and at its own structure, since the energy of one that doesn't depends on the basis.", "CCSD(T)": "On BHandHLYP's determinant of the same state, in x2c-QZVPPall with diffuse s to f functions (on H, x2c-TZVPPall with diffuse s and p). The empty orbitals are cut to the natural ones with fillings over about 10⁻⁴, and MP2 adds the rest. The valence is correlated, with the outer core of groups 1 to 12 and the filled d shell of groups 13 and 14. It isn't extrapolated to a complete basis.", "shared_terms": "Every method's value includes the same spin–orbit shift, from two-component X2C with Boettger's screening, in a split-valence basis, with 30% exact and 70% non-collinear Slater exchange, whose spin part is scaled where a transition metal's spin would otherwise change. In tests that scaling itself lowered a state by up to 0.14 eV (2% of an ionisation energy), and which states had it isn't recorded. The shift can also miss much of a degenerate level's lowering, which matters most in small radicals of heavy metals. Adiabatic values and thresholds are for 0 K, with the same unscaled zero-point energies. Vertical ones have none. An affinity is positive where the anion lies below the neutral.", "neutrals_whose_search_was_refined_in_PBE0-D3(BJ)_in_dft": ["CH3"]}, "checks_against_measurements": ["On 24 measured vertical ionisation energies of transition metals' compounds (d⁰ and d¹⁰ halides and oxides, metallocenes and two carbonyls), ωB97M-V is off by a mean of 0.22 eV (2.3%), which passes the limit of 5% that was set beforehand, as do its trends. It had no case like this one, so this counts as unchecked.", "On 23 measured adiabatic ionisation energies of transition metals' compounds (small oxides, carbonyls, Cp compounds and three monofluorides), ωB97M-V is off by a mean of 0.22 eV (2.9%), which passes the limit of 5% that was set beforehand, as do its trends. It had no case like this one, so this counts as unchecked.", "On 36 measured adiabatic electron affinities of transition metals' compounds (mostly oxides and carbonyls, with only two halides), ωB97M-V is off by a mean of 0.20 eV (9.8%), which passes the limit of 12% that was set beforehand, as do its trends. It had no case like this one, so this counts as unchecked.", "On 14 measured vertical detachment energies (two thirds of them of metal halides' closed-shell anions), ωB97M-V is off by a mean of 0.13 eV (2.7%), but that is too few to judge. It gave no value for 1 more. Its mean signed error is -2.0%, and its largest is 0.22 eV. Its differences between related molecules are 17% off, and 5 of the 5 that are clearly not zero have the right sign. The other methods' mean errors are PBE0-D3(BJ) 11.1% on 14, r²SCAN-D4 15.0% on 14, B2GP-PLYP-D3(BJ) 5.4% on 14, CCSD(T) 1.2% on 14.", "On 16 measured thresholds of dissociative ionisation (of halomethanes, three hydrides and three carbonyls), ωB97M-V is off by a mean of 0.25 eV (2.1%), which passes the limit of 3% that was set beforehand, as do its trends. It had no case like this one, so this counts as unchecked.", "Vertical affinities and the other thresholds have no check of their own."], "check_of_the_search": "120 of these molecules, of up to 25 atoms, were drawn at random and calculated again from other starts, with twice the search. Of 63 main-group ones, 59 kept their ionisation energies and adiabatic affinity within 0.05 eV (about 0.5% of an ionisation energy), and in 1 a value changed by over 0.2 eV or only one search found the ion. Of 57 with a transition metal, 54 kept their ionisation energies and adiabatic affinity within 0.05 eV (about 0.5% of an ionisation energy), and in none a value changed by over 0.2 eV or only one search found the ion.", "check_in_a_second_code": "Psi4 1.11 repeated ωB97M-V's single points for 56 small molecules drawn at random, from its own first guess and with no search for the electronic state. Of 99 adiabatic ionisation energies and affinities, 88 agree within 0.02 eV (about 0.2% of an ionisation energy, or 1% of an affinity), and 9 differ by over 0.1 eV. In 8 of those Psi4's total energies are the higher, as they would be if it stopped in a higher state. The median difference is 0.3 meV. ", "doubts": ["Some of these results are doubtful; see the notes after them."], "ionisation": {"vertical_ionisation_energy": {"eV": {"ωB97M-V": 6.13, "PBE0-D3(BJ)": 6.08, "r²SCAN-D4": 6.07, "B2GP-PLYP-D3(BJ)": 6.21, "CCSD(T)": 6.46}, "agreement": "They agree on its sign, and span 0.39 eV (6% of ωB97M-V's).", "of_which_eV": {"spin–orbit": 0.0}}, "adiabatic_ionisation_energy": {"eV": {"ωB97M-V": 6.12, "PBE0-D3(BJ)": 6.08, "r²SCAN-D4": 6.07, "B2GP-PLYP-D3(BJ)": 6.21, "CCSD(T)": 6.45}, "agreement": "They agree on its sign, and span 0.38 eV (6% of ωB97M-V's).", "of_which_eV": {"zero-point": 0.0, "spin–orbit": 0.0}}, "the_ion's_relaxation_from_the_neutral's_structure_in_ωB97M-V_eV": 0.0, "the_orbital_that_is_emptied_in_ωB97M-V": {"percent_on": {"Sc 4s": 68, "Sc 3d": 22, "beyond the free atoms' filled and partly filled shells": 10}, "rms_radius_Å": 1.9, "note": "One of the two states is a broken-symmetry singlet, which can make this orbital too local.", "without_that_electron_it_is_a": "doublet"}}, "attachment": {"vertical_electron_affinity": {"eV": {"ωB97M-V": 0.43, "PBE0-D3(BJ)": 0.55, "r²SCAN-D4": 0.53, "B2GP-PLYP-D3(BJ)": 0.39, "CCSD(T)": 0.42}, "agreement": "They agree on its sign, and span 0.16 eV (37% of ωB97M-V's).", "of_which_eV": {"spin–orbit": 0.0}}, "adiabatic_electron_affinity": {"eV": {"ωB97M-V": 0.56, "PBE0-D3(BJ)": 0.65, "r²SCAN-D4": 0.6, "B2GP-PLYP-D3(BJ)": 0.53, "CCSD(T)": 0.55}, "agreement": "They agree on its sign, and span 0.12 eV (21% of ωB97M-V's).", "of_which_eV": {"zero-point": 0.04, "spin–orbit": 0.0}}, "anion's_vertical_detachment_energy": {"eV": {"ωB97M-V": 0.66, "PBE0-D3(BJ)": 0.74, "r²SCAN-D4": 0.68, "B2GP-PLYP-D3(BJ)": 0.65, "CCSD(T)": 0.69}, "agreement": "They agree on its sign, and span 0.09 eV (14% of ωB97M-V's).", "of_which_eV": {"spin–orbit": 0.0}}, "the_ion's_relaxation_from_the_neutral's_structure_in_ωB97M-V_eV": -0.09, "the_extra_electron's_orbital_in_the_relaxed_anion_in_ωB97M-V": {"percent_on": {"Sc 3d": 69, "Sc 4s": 8, "beyond the free atoms' filled and partly filled shells": 23}, "rms_radius_Å": 1.5, "note": "One of the two states is a broken-symmetry singlet, which can make this orbital too local.", "without_that_electron_it_is_a": "singlet"}}, "breaking": {"a_threshold_is": "The least energy that an electron has to bring, for two parts at rest in their lowest forms. An ion can appear later than that, since no barrier or rate of breaking is calculated, and attachment happens only at the molecule's resonances, which aren't calculated either. A negative threshold means that the step gives out energy. To break a bond into neutrals or an ion pair, an electron usually has to excite the molecule first, which can take several eV more than the energy given. Only the breaks that are listed were calculated, and another, such as one within a ligand or the loss of H2 or HX, may need less.", "breaks": [{"parts": [{"species": "Sc", "name": "scandium atom", "spins": {"Sc": "doublet", "Sc⁺": "triplet"}, "in_ωB97M-V_eV": {"adiabatic ionisation energy": 6.47}, "notes": ["The lowest form found of Sc⁻ doesn't hold its electron in ωB97M-V."]}, {"species": "CH3", "name": "methyl radical", "spins": {"CH3": "doublet", "CH3⁺": "singlet", "CH3⁻": "singlet"}, "in_ωB97M-V_eV": {"adiabatic ionisation energy": 9.74, "adiabatic electron affinity": 0.05}}], "thresholds": [{"bond dissociation energy at 0 K": "ScMe → Sc + CH3", "eV": {"ωB97M-V": 2.26, "PBE0-D3(BJ)": 2.35, "r²SCAN-D4": 2.46, "B2GP-PLYP-D3(BJ)": 2.18, "CCSD(T)": 2.35}, "agreement": "They agree on its sign, and span 0.28 eV (12% of ωB97M-V's).", "of_which_eV": {"zero-point": -0.09, "spin–orbit": 0.0}}, {"dissociative ionisation": "e⁻ + ScMe → Sc⁺ + CH3 + 2 e⁻", "eV": {"ωB97M-V": 8.74, "PBE0-D3(BJ)": 8.68, "r²SCAN-D4": 8.58, "B2GP-PLYP-D3(BJ)": 8.65, "CCSD(T)": 8.91}, "agreement": "They agree on its sign, and span 0.33 eV (4% of ωB97M-V's).", "of_which_eV": {"zero-point": -0.09, "spin–orbit": 0.0}, "dissociation_energy_of_ScMe⁺_into_these_in_ωB97M-V_eV": 2.61}, {"dissociative ionisation": "e⁻ + ScMe → Sc + CH3⁺ + 2 e⁻", "eV": {"ωB97M-V": 12.0, "PBE0-D3(BJ)": 12.34, "r²SCAN-D4": 12.61, "B2GP-PLYP-D3(BJ)": 11.96, "CCSD(T)": 12.16}, "agreement": "They agree on its sign, and span 0.65 eV (5% of ωB97M-V's).", "of_which_eV": {"zero-point": -0.04, "spin–orbit": 0.0}, "dissociation_energy_of_ScMe⁺_into_these_in_ωB97M-V_eV": 5.88}, {"dissociative attachment": "e⁻ + ScMe → Sc + CH3⁻", "eV": {"ωB97M-V": 2.21, "PBE0-D3(BJ)": 2.42, "r²SCAN-D4": 2.59, "B2GP-PLYP-D3(BJ)": 2.23, "CCSD(T)": 2.3}, "agreement": "They agree on its sign, and span 0.38 eV (17% of ωB97M-V's).", "of_which_eV": {"zero-point": -0.12, "spin–orbit": 0.0}, "dissociation_energy_of_ScMe⁻_into_these_in_ωB97M-V_eV": 2.77}, {"ion pair": "e⁻ + ScMe → Sc⁺ + CH3⁻ + e⁻", "eV": {"ωB97M-V": 8.68, "PBE0-D3(BJ)": 8.76, "r²SCAN-D4": 8.71, "B2GP-PLYP-D3(BJ)": 8.7, "CCSD(T)": 8.86}, "agreement": "They agree on its sign, and span 0.18 eV (2% of ωB97M-V's).", "of_which_eV": {"zero-point": -0.12, "spin–orbit": 0.0}}]}], "notes": ["In ωB97M-V the lowest dissociative ionisation here is e⁻ + ScMe → Sc⁺ + CH3 + 2 e⁻, at 8.74 eV. It's the lowest in the other methods too."]}, "structures": [{"species": "ScMe", "spin": "singlet", "⟨S²⟩_in_ωB97M-V": 0.18, "spins_relaxed": ["singlet", "triplet"], "electronic_energies_of_other_low_spins_over_this_one_eV": {"triplet": {"ωB97M-V": 0.29, "PBE0-D3(BJ)": 0.09, "r²SCAN-D4": 0.08, "B2GP-PLYP-D3(BJ)": 0.28}}, "starts_relaxed": {"by the learned potential": 34, "by DFT": 10}, "in_ωB97X-D3(BJ)": {"parts": [{"part": "Sc", "count": 1, "Hirshfeld_charge_e": 0.26, "Hirshfeld_spin": 0.0}, {"part": "Me", "count": 1, "distances_Å": {"Sc–C": 2.131}, "Hirshfeld_charge_e": -0.26, "Hirshfeld_spin": 0.0}], "zero_point_energy_eV": 0.899, "harmonic_wavenumbers_cm⁻¹": "393 394 499 1154 1428 1429 3008 3095 3096", "atoms_Å": "Sc 0.000 0.000 0.000; C 0.856 -0.557 1.870; H 0.949 -1.648 1.949; H 1.858 -0.123 1.987; H 0.236 -0.208 2.706"}}, {"species": "ScMe⁺", "spin": "doublet", "⟨S²⟩_in_ωB97M-V": 0.75, "starts_relaxed": {"by the learned potential": 10, "by DFT": 3}, "in_ωB97X-D3(BJ)": {"parts": [{"part": "Sc", "count": 1, "Hirshfeld_charge_e": 1.14, "Hirshfeld_spin": 1.0}, {"part": "Me", "count": 1, "distances_Å": {"Sc–C": 2.128}, "Hirshfeld_charge_e": -0.14, "Hirshfeld_spin": 0.0}], "zero_point_energy_eV": 0.897, "harmonic_wavenumbers_cm⁻¹": "245 430 535 1200 1413 1416 3020 3102 3107", "atoms_Å": "Sc 0.000 0.000 0.000; C 0.840 -0.548 1.876; H 0.942 -1.637 1.965; H 1.838 -0.114 2.021; H 0.212 -0.209 2.710"}}, {"species": "ScMe⁻", "spin": "doublet", "⟨S²⟩_in_ωB97M-V": 0.76, "spins_relaxed": ["doublet", "quartet"], "starts_relaxed": {"by the learned potential": 20, "by DFT": 5}, "in_ωB97X-D3(BJ)": {"parts": [{"part": "Sc", "count": 1, "Hirshfeld_charge_e": -0.54, "Hirshfeld_spin": 0.99}, {"part": "Me", "count": 1, "distances_Å": {"Sc–C": 2.289}, "Hirshfeld_charge_e": -0.46, "Hirshfeld_spin": 0.01}], "zero_point_energy_eV": 0.861, "harmonic_wavenumbers_cm⁻¹": "187 345 394 1111 1424 1438 2957 3002 3034", "atoms_Å": "Sc 0.000 0.000 0.000; C 0.925 -0.565 2.016; H 1.041 -1.657 2.122; H 1.925 -0.123 2.160; H 0.303 -0.227 2.862"}}], "notes_on_the_results": {"doubts": ["In ωB97M-V, ScMe is a mixture of spins (⟨S²⟩ is 0.18, against 0.00 for a pure singlet), and no energy is corrected for that.", "In r²SCAN-D4, Sc⁺ slid away from the electronic state that it started in.", "The lowest state of ScMe⁺ at the neutral's structure differs from the neutral's by more than one electron's orbital, so a spectrum's first strong band may be another's.", "In ωB97M-V, ScMe at the anion's structure is a mixture of spins (⟨S²⟩ is 0.34, against 0.00 for a pure singlet), and no energy is corrected for that."]}, "run_times": ["search over shapes, conformers and spins, with the learned potential OrbMol-v2 (5 atoms): 16 s on 4 vCPUs (AMD EPYC).", "ωB97X-D3(BJ) relaxations of a neutral species, with its vibrations, and its single points in four functionals and with spin–orbit coupling, and its ions at that structure, its Hartree–Fock orbitals and its dipole in small fields, in PySCF, 3 runs (1 to 5 atoms): 35 to 328 s each on 4 vCPUs (AMD EPYC).", "CCSD(T) in a quadruple-zeta basis, in PySCF, 8 runs (1 to 5 atoms): 9 to 130 s each on 4 vCPUs (AMD EPYC).", "search over the ions' shapes, conformers and spins, with the learned potential OrbMol-v2, 2 runs (4 to 5 atoms): 18 to 24 s each on 4 vCPUs (AMD EPYC).", "ωB97X-D3(BJ) relaxations of a cation, with its vibrations, and its single points in four functionals and with spin–orbit coupling, in PySCF, 3 runs (1 to 5 atoms): 17 to 336 s each on 4 vCPUs (AMD EPYC).", "ωB97X-D3(BJ) relaxations of an anion, with its vibrations, and its single points in four functionals and with spin–orbit coupling, in PySCF, 2 runs (4 to 5 atoms): 29 to 243 s each on 4 vCPUs (AMD EPYC).", "ωB97X-D3(BJ) relaxations of an anion, in PySCF (1 atoms): 58 s on 4 vCPUs (Intel Xeon).", "a repeat of two charges' ωB97M-V single points, for the orbital between them, in PySCF, 3 runs (5 atoms): 37 to 41 s each on 4 vCPUs (AMD EPYC, Intel Xeon)."]}